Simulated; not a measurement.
{"formula": "LaFeGe3", "space_group": "I4mm", "property": "magnetic moments under pressure", "method": {"name": "r²SCAN, from cells of slightly less and more volume with the shape and atoms relaxed, at 0 K", "program": "dft", "known_error": "In our tests of r²SCAN on three strongly magnetic metals, the net moment's fall with pressure was within 12% of the measured one in two of them, but three times too small in YFe₂, and in 29 crystals whose d ln m/d ln V was 1 or more, another meta-GGA found no magnetic order in half, and typically differed by a factor of two in the rest."}, "notes": ["The remaining notes are on the crystal's structure and ground state.", "r²SCAN puts the magnetic metals Cr, Fe and Co too low in energy beside many of their compounds, so one that has been made can seem unstable, most of all where that element is among its competing phases.", "r²SCAN can give a metal moments that are too large, or that the real one lacks, and can choose the wrong order."], "structure": {"cell": {"a": 4.404, "c": 9.913}, "sites": [["La", "2a", 0, 0, 0], ["Fe", "2a", 0, 0, 0.33], ["Ge", "2a", 0, 0, 0.5633], ["Ge", "4b", 0, 0.5, 0.2404]], "relaxed_in": "r²SCAN", "starting_structure": "a measured one from the Crystallography Open Database"}, "values": {"log_moment_slope_with_log_volume": 2.48, "hydrostatic_bulk_modulus_GPa": 85.6}, "ground_state": {"method": "r²SCAN", "program": "dft", "energy_above_hull_meV_per_atom": 32, "magnetic_order": "ferromagnetic"}, "notes_on_the_results": {"notes": ["With 2% less and more volume (steps of 0.02 in ln V), and the shape and atoms relaxed, in the same magnetic order, the pressure changes by +1.80 and −1.62 GPa, which is a bulk modulus of 85.6 GPa. Each 1% of volume changes a by 0.32% and c by 0.35%.", "The integral of the spin density's size, which is 0.49 μB per atom, changes by −4.97% when squeezed and by +4.95% when stretched, so d ln m/d ln V is 2.48. The net moment changes by −0.033 and +0.036 μB per formula unit."]}, "run_times": {"this_property": ["r²SCAN relaxation in a fixed cell, 5 runs (5 atoms, 972 k-points, spin-polarised): from 17 s (2 steps) to 26 s (4 steps) on 16 vCPUs (AMD EPYC), summing to 1.8 min."]}}